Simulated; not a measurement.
{"title": "The residual resistivity of W (bcc) with Cl on sites of W, 12.0 for each 100 of all its sites", "composition, at.%": {"W": 88.0, "Cl": 12.0}, "the perfect crystal": "W (bcc), Im-3m (229)", "series": ["The residual resistivity of W (bcc) with Cl on sites of W", "The residual resistivity of W (bcc) with defects, about 12 for each 100 of all the crystal's sites", "The residual resistivity of metals with Cl on sites of the host, about 12 for each 100 of all the crystal's sites"], "method": "The Kubo–Greenwood formula, summed by our own script on the levels and velocities of plane-wave PAW DFT in VASP 6.6.1, in r²SCAN, PBEsol and LDA, all on structures that PBEsol relaxed at 400 eV on 2×2×2 k-points. Each method has one self-consistent run on each cell, on 8 other inequivalent k-points, at 400 eV, with a Gaussian smearing of 0.1 eV and the PBE PAW datasets Cl and W. The runs have no spin, and no moments were tried. A periodic cell conducts perfectly by itself, so each one's conductivity, as a mean over directions, was summed with an added scattering rate η of 0.1 to 0.5 eV (a Lorentzian's half width), and fitted to 1/(ρ + aη) + cη. The result is the cells' mean ρ, and the extrapolation is our own. The atoms are at rest, so it leaves out phonons, as well as grain boundaries, surfaces, spin–orbit coupling and localisation beyond the cell.", "structures found by": "Three supercells of different shapes each had 200 W sites. In each, 24 random W atoms were replaced by Cl. Each cell was shaken and relaxed on the learned potential PET-MAD, and PBEsol then relaxed its atoms and its cell. The disorder is frozen in, and wasn't annealed. We didn't calculate whether the crystal would hold so much, or would hold it in this form, so a real film may instead have other defects, clusters or a second phase.", "our tests": "We compared about 680 of our results with about 3 defects for each 100 sites, in PBEsol, with the dilute limit by another method and program, which they needn't match exactly. In hosts with ample carriers, about 530 defects with no spin gave a median of 0.99 times that limit, with four fifths between 0.78 and 1.22 times, and all between 0.3 and 2.5. Another 70 weak scatterers, whose limit is under 5 µΩ·cm, gave 0.8 to 2.3 times, and 34 that were run with spin 0.2 to 1.9. In semimetals and other hosts with few carriers, 46 gave 0.1 to 3.3 times. That leaves out the cases that we call unresolved and ten whose guests lay in another place, and no larger amount was compared. The functionals share these errors, so their spread is no bound on them.", "lab check": "This method narrowly passed its lab check on crystals. r²SCAN (or PBEsol, for three with moments) was off by a factor of 1.32 on average, where our limit for passing is 1.35, against the measured residual resistivities of 21 crystals with 2 to 26% of vacancies or solutes. It gave 0.6 to 1.3 times the measured value, but 3.5 times for one nitride whose perfect crystal is unstable. It put in the right order all ten pairs that differ only in amount, and whose measured values differ by over 20%. None had interstitials or exchanged atoms, and none was of NiAl, TiN, Ru, Mo, Rh or Ir.", "doubts": ["Spin–orbit coupling, which these values lack, raised the resistivity of a lone defect of their sort by 37% in our other runs.", "Some of these results are doubtful; see the notes after them."], "results": {"r²SCAN": {"the residual resistivity, in µΩ·cm": 127, "the same from each cell alone, µΩ·cm": [120, 130, 131], "the same from η of 0.2 to 0.6 eV, µΩ·cm": 126, "the same for the perfect crystal, which should give zero, µΩ·cm": 0.1, "states at the Fermi level, per eV and atom": 0.47, "the perfect crystal's states there": 0.4}, "PBEsol": {"the residual resistivity, in µΩ·cm": 119, "the same from each cell alone, µΩ·cm": [114, 122, 122], "the same from η of 0.2 to 0.6 eV, µΩ·cm": 119, "the same for the perfect crystal, which should give zero, µΩ·cm": 0.1, "states at the Fermi level, per eV and atom": 0.5, "the perfect crystal's states there": 0.44}, "LDA": {"the residual resistivity, in µΩ·cm": 115, "the same from each cell alone, µΩ·cm": [111, 117, 118], "the same from η of 0.2 to 0.6 eV, µΩ·cm": 115, "the same for the perfect crystal, which should give zero, µΩ·cm": 0.1, "states at the Fermi level, per eV and atom": 0.51, "the perfect crystal's states there": 0.45}}, "the methods' range, as % of their mean": 10, "the resistivity over the number of defects for each 100 of all the sites, µΩ·cm": {"r²SCAN": 11, "PBEsol": 9.9, "LDA": 9.6}, "each element's rough share of the states at the Fermi level within the atoms' spheres, in r²SCAN, %": {"W": 97, "Cl": 3}, "the relaxed cells, in PBEsol": {"density, g/cm³": 17.6, "the perfect crystal's density, g/cm³": 19.7, "swelling over the perfect crystal with as many sites, % by volume (unsure by 0.5 points or more)": 1.0, "the largest principal strain of any cell against the perfect crystal, at equal volumes, % (unsure by up to 2 points)": 0.4, "rms move of the atoms from their sites, Å": 0.28, "shortest and typical distance from an atom of the first element to the nearest of the second, Å": {"Cl–Cl": [2.54, 2.83], "Cl–W": [2.29, 2.38], "W–W": [2.49, 2.67]}}, "the first cell": {"vectors, Å": [[-3.168, -6.303, -12.555], [3.147, -12.631, 6.295], [-14.188, -1.595, 4.701]], "atoms, Å": [["Cl", -2.13, -14.07, -7.7], ["Cl", -12.67, -12.65, -5.84], ["Cl", -12.49, -18.77, -0.5], ["Cl", -9.58, -15.87, -4.06], ["Cl", -14.28, -14.38, -0.98], ["Cl", -9.53, -9.97, -6.26], ["Cl", -14.99, -9.39, -3.09], ["Cl", 0.08, -12.72, -2.69], ["Cl", -5.76, -15.76, 3.17], ["Cl", -0.65, -12.62, 0.04], ["Cl", -14.21, -7.93, -0.81], ["Cl", -12.52, -9.57, 0.53], ["Cl", -3.24, -6.34, -2.51], ["Cl", -3.08, -12.35, 3.25], ["Cl", -11.74, -9.29, 3.15], ["Cl", -11.81, -11.29, 4.75], ["Cl", -3.09, -6.22, 0.42], ["Cl", -6.46, -12.26, 6.97], ["Cl", -9.18, -6.3, 3.8], ["Cl", -6.48, -6.3, 2.59], ["Cl", -1.08, -1.52, -1.54], ["Cl", -9.8, -12.43, 9.21], ["Cl", -6.25, -9.73, 5.61], ["Cl", -1.79, -8.1, 4.53], ["W", -9.43, -18.95, -3.05], ["W", -7.69, -17.39, -4.71], ["W", -6.21, -15.74, -6.3], ["W", -6.29, -18.95, -3.14], ["W", -4.69, -17.39, -4.71], ["W", -3.12, -15.79, -6.2], ["W", -1.62, -17.43, -4.68], ["W", -14.23, -14.12, -4.79], ["W", -14.19, -17.56, -1.56], ["W", -12.77, -15.62, -3.02], ["W", -11.19, -14.16, -4.7], ["W", -9.44, -12.69, -6.26], ["W", -7.89, -11.03, -7.85], ["W", -6.33, -9.5, -9.4], ["W", -4.77, -7.91, -10.94], ["W", -11.03, -17.29, -1.59], ["W", -7.86, -14.19, -4.71], ["W", -6.34, -12.61, -6.26], ["W", -4.72, -11.0, -7.82], ["W", -3.14, -9.44, -9.4], ["W", -7.88, -17.34, -1.61], ["W", -6.28, -15.78, -3.13], ["W", -4.73, -14.19, -4.69], ["W", -3.22, -12.56, -6.26], ["W", -1.59, -10.98, -7.83], ["W", -4.72, -17.37, -1.56], ["W", -3.16, -15.82, -3.11], ["W", -1.61, -14.28, -4.63], ["W", 0.01, -15.89, -3.17], ["W", -15.81, -9.48, -6.32], ["W", -14.21, -7.85, -7.86], ["W", -14.21, -11.05, -4.74], ["W", -12.67, -9.36, -6.35], ["W", -11.02, -7.86, -7.87], ["W", -12.65, -12.6, -3.0], ["W", -11.1, -11.03, -4.7], ["W", -7.87, -7.88, -7.85], ["W", -6.33, -6.34, -9.39], ["W", -12.57, -15.75, 0.02], ["W", -10.98, -14.23, -1.63], ["W", -9.48, -12.59, -3.13], ["W", -7.91, -11.03, -4.71], ["W", -6.3, -9.43, -6.27], ["W", -4.7, -7.9, -7.87], ["W", -3.15, -6.32, -9.44], ["W", -11.03, -17.4, 1.53], ["W", -9.44, -15.81, -0.05], ["W", -7.88, -14.22, -1.61], ["W", -6.34, -12.64, -3.14], ["W", -4.78, -11.04, -4.7], ["W", -3.18, -9.46, -6.26], ["W", -7.87, -17.38, 1.56], ["W", -6.33, -15.78, -0.04], ["W", -4.73, -14.22, -1.58], ["W", -3.22, -12.62, -3.14], ["W", -1.63, -11.01, -4.72], ["W", -3.14, -15.81, 0.03], ["W", -1.56, -14.28, -1.62], ["W", 0.02, -15.84, -0.02], ["W", -14.18, -7.85, -4.76], ["W", -12.54, -6.3, -6.29], ["W", -14.24, -11.08, -1.55], ["W", -12.5, -9.45, -3.2], ["W", -11.02, -7.91, -4.74], ["W", -9.46, -6.3, -6.29], ["W", -12.6, -12.73, -0.07], ["W", -11.04, -11.06, -1.54], ["W", -9.46, -9.44, -3.11], ["W", -7.9, -7.91, -4.71], ["W", -6.32, -6.33, -6.28], ["W", -4.74, -4.77, -7.86], ["W", -12.61, -15.87, 3.08], ["W", -10.98, -14.24, 1.52], ["W", -9.45, -12.67, -0.03], ["W", -7.88, -11.05, -1.58], ["W", -6.31, -9.46, -3.13], ["W", -4.75, -7.9, -4.7], ["W", -3.21, -6.32, -6.29], ["W", -9.44, -15.81, 3.1], ["W", -7.9, -14.22, 1.55], ["W", -6.33, -12.65, -0.01], ["W", -4.77, -11.07, -1.57], ["W", -3.18, -9.51, -3.14], ["W", -1.73, -7.92, -4.64], ["W", -4.77, -14.21, 1.54], ["W", -3.26, -12.67, -0.03], ["W", -1.57, -11.03, -1.62], ["W", -0.04, -9.48, -3.17], ["W", -1.52, -14.24, 1.57], ["W", 1.54, -14.23, 1.53], ["W", -15.78, -6.33, -3.2], ["W", -12.6, -6.31, -3.17], ["W", -11.01, -7.88, -1.57], ["W", -9.49, -6.37, -3.15], ["W", -7.9, -4.73, -4.73], ["W", -12.68, -12.72, 3.07], ["W", -11.04, -11.18, 1.47], ["W", -9.41, -9.49, -0.05], ["W", -7.89, -7.89, -1.57], ["W", -6.38, -6.33, -3.19], ["W", -4.72, -4.75, -4.73], ["W", -11.08, -14.3, 4.65], ["W", -9.47, -12.7, 3.13], ["W", -7.89, -11.09, 1.54], ["W", -6.32, -9.48, 0.03], ["W", -4.77, -7.94, -1.58], ["W", -1.57, -4.71, -4.75], ["W", -9.46, -15.77, 6.27], ["W", -7.91, -14.23, 4.7], ["W", -6.38, -12.64, 3.14], ["W", -4.72, -11.09, 1.57], ["W", -3.19, -9.53, 0.0], ["W", -1.52, -7.91, -1.58], ["W", -4.74, -14.2, 4.73], ["W", -1.55, -11.03, 1.65], ["W", -0.08, -9.42, -0.01], ["W", -1.56, -14.21, 4.7], ["W", 0.08, -12.74, 3.17], ["W", 1.5, -11.1, 1.67], ["W", -14.19, -4.72, -1.64], ["W", -14.16, -7.85, 1.64], ["W", -12.61, -6.2, -0.07], ["W", -11.03, -4.73, -1.6], ["W", -11.08, -7.83, 1.45], ["W", -9.47, -6.27, -0.01], ["W", -7.92, -4.74, -1.6], ["W", -6.22, -3.2, -3.15], ["W", -9.34, -9.55, 3.1], ["W", -7.93, -7.95, 1.58], ["W", -6.36, -6.31, -0.11], ["W", -4.75, -4.71, -1.6], ["W", -3.14, -3.16, -3.2], ["W", -11.04, -14.17, 7.85], ["W", -9.6, -12.67, 6.14], ["W", -8.02, -11.14, 4.74], ["W", -6.29, -9.56, 3.1], ["W", -4.75, -7.86, 1.61], ["W", -1.58, -4.76, -1.62], ["W", -7.92, -14.15, 7.76], ["W", -4.58, -11.13, 4.65], ["W", -3.21, -9.33, 3.12], ["W", -1.6, -7.82, 1.45], ["W", 0.07, -6.3, -0.08], ["W", -3.12, -12.69, 6.32], ["W", -1.57, -11.17, 4.66], ["W", -0.07, -9.46, 3.17], ["W", -0.02, -12.69, 6.32], ["W", 1.43, -11.07, 4.75], ["W", -14.22, -4.71, 1.54], ["W", -12.64, -6.24, 3.09], ["W", -11.01, -4.72, 1.55], ["W", -9.5, -3.12, -0.01], ["W", -12.64, -9.43, 6.27], ["W", -11.02, -7.78, 4.75], ["W", -7.9, -4.69, 1.56], ["W", -6.32, -3.17, -0.01], ["W", -11.16, -10.95, 7.93], ["W", -9.59, -9.53, 6.26], ["W", -7.89, -8.01, 4.75], ["W", -4.68, -4.77, 1.57], ["W", -3.16, -3.13, -0.04], ["W", -8.3, -11.06, 7.97], ["W", -4.82, -7.87, 4.8], ["W", -3.1, -6.36, 3.36], ["W", -1.58, -4.75, 1.55], ["W", -0.06, -3.15, -0.03], ["W", 0.02, -6.28, 3.1], ["W", -12.49, -3.17, 3.11], ["W", -12.71, -6.28, 6.24], ["W", -11.03, -4.71, 4.68], ["W", -9.46, -3.09, 3.08], ["W", -7.86, -1.58, 1.53], ["W", -11.02, -10.9, -7.85], ["W", -6.3, -3.09, 3.12], ["W", -4.7, -1.62, 1.55], ["W", -0.07, -0.06, -0.02]]}, "notes_on_the_results": {"doubts": ["In the relaxation up to 10% of a cell's atoms on sites moved by over 0.6 Å, so the lattice has partly rebuilt itself, and the name says only how it began."]}, "run_times": ["relaxations with the learned potential PET-MAD, and not DFT, 4 runs (200 atoms): 24 to 130 s each on 4 vCPUs (AMD EPYC).", "PBEsol relaxation, in VASP, 9 runs (200 atoms): 775 to 6,866 s each on 32 vCPUs (AMD EPYC, Intel Xeon).", "r²SCAN single point with optical matrix elements, in VASP, 6 runs (200 atoms): 2,029 to 3,770 s each on 32 vCPUs (AMD EPYC, Intel Xeon).", "PBEsol single point with optical matrix elements, in VASP, 6 runs (200 atoms): 1,462 to 3,602 s each on 32 vCPUs (AMD EPYC, Intel Xeon).", "LDA single point with optical matrix elements, in VASP, 6 runs (200 atoms): 1,051 to 2,803 s each on 32 vCPUs (AMD EPYC, Intel Xeon)."]}